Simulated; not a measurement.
{"formula": "Y2MgZn2", "space_group": "P4/mbm", "property": "orbital make-up of the electronic states", "method": {"name": "r²SCAN, with Löwdin's projections of the states", "program": "our DFT code", "known_error": "In our tests on 61 crystals, our DFT code and VASP agreed within 0.05 eV on a centre and 1 point on a share nine times in ten, but another choice of orbitals often changes a share by 10 to 60% of itself, and typically moves a centre by 0.1 eV, or by 0.3 for an early metal's d and 0.7 for a metal's p."}, "notes": ["Our DFT code projects the states on free atoms' orbitals, made orthogonal by Löwdin's method, and our own script averages over energy, so counts and shares are approximate.", "A shell's centre is the mean energy of the middle 80% of its filled states, over all its element's atoms, and its marks are the means around their 10% and 90% points. Its count includes its share of the bonds, so a formally empty shell has one too.", "In our tests against measurement (in arXiv:1505.05245 and arXiv:2007.11150), r²SCAN put the d states of Zn and Cd 1.6 to 3.2 eV too high.", "Energies are from the Fermi level, and states are counted down to −17 eV. A shell may have gaps between its marks, so its centre is a mean and needn't be a level. Weight in a distant band can pull a mark far out, and the centre too.", "Densities of states are of both spins, and are converged to about 5%, except beside narrow peaks and in dips. Those at the Fermi level are averaged over about 0.1 eV, so beside a steep edge they take in its tail.", "The rest of the states lies in shells that aren't named, such as most elements' outer s, or in no orbital, as between the atoms. Most metals' empty p shells aren't projected on, so their neighbours' counts and shares take in part of that weight.", "The d shell of Y is wide enough to take in part of the neighbours' states, so its weight in the filled states and at the Fermi level can be too high."], "structure": {"cell": {"a": 7.694, "c": 3.931}, "sites": [["Y", "4g", 0.1695, 0.6695, 0], ["Mg", "2b", 0, 0, 0.5], ["Zn", "4h", 0.3753, 0.8753, 0.5]], "relaxed_in": "r²SCAN", "starting_structure": "a calculated one from the Alexandria database"}, "values": {"filled_shells": {"Y 4d": {"electrons_per_atom": 2.5, "centre_eV": -1.44, "lower_mark_eV": -4.5, "upper_mark_eV": -0.2}, "Zn 3d": {"electrons_per_atom": 9.9, "centre_eV": -7.25, "lower_mark_eV": -7.5, "upper_mark_eV": -7.1}}, "states_at_the_fermi_level_per_eV_per_atom": 0.65, "mean_states_per_eV_per_atom_in_ranges_from_the_fermi_level": {"−1.5 to 0 eV": 0.69, "−0.3 to 0 eV": 0.85, "0 to 0.3 eV": 0.68, "0 to 1.5 eV": 0.55}, "shares_at_the_fermi_level_percent": {"Y 4d": 70, "Zn 3d": 1, "the rest": 29}, "states_at_the_fermi_level_per_eV_per_atom_of_its_element": {"Y 4d": 1.14, "Zn 3d": 0.012}}, "ground_state": {"method": "r²SCAN", "program": "our DFT code", "energy_above_hull_meV_per_atom": 5, "magnetic_order": "none"}, "notes_on_the_results": {"notes": ["Within 1.5 eV of the Fermi level the density of states, per eV and atom and averaged over about 0.1 eV, is highest (1.17) at −0.35 eV. It stays above half of that from −0.72 to +0.88 eV. Within 1.5 eV of the Fermi level it is lowest (0.25) at +1.35 eV."]}, "run_times": {"this_property": ["Our DFT code, r²SCAN single point with density of states (10 atoms, 225 k-points, 1,377-point k-mesh for the density of states): 18 s on 16 vCPUs (AMD EPYC)."]}}